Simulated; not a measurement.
{"formula": "Ru2PdAl3", "space_group": "Cmmm", "property": "Mössbauer parameters", "of": {"nucleus": "99Ru"}, "method": {"name": "r²SCAN", "program": "dft", "known_error": "In our tests its isomer shifts missed 11 measured ones by 0.06 mm/s on average, of a range of 1.9."}, "notes": ["The parameters are for atoms at rest. Velocities are for the γ ray of 89.4 keV. The coupling is eQVzz, for the excited level's tabulated quadrupole moment Q of +231 mb (Stone, IAEA, INDC(NDS)-0833, 2021).", "The isomer shift is against Ru metal, from the density at the nucleus by a straight line that is fitted to the measured shifts of 11 sites. Four of those are complex ions, which we calculated in salts of our own choice. We haven't compared this nucleus's calculated couplings with measured ones."], "caution": "The crystal's structure or ground state is in some doubt; see the notes after the results.", "values": {"sites": {"Ru": {"isomer_shift_mm_per_s": -0.46, "quadrupole_coupling_mm_per_s": -0.21, "Vzz_1e21_V_per_m2": -2.65, "asymmetry": 0.07, "Vzz_axis": "along c"}}}, "structure": {"cell": {"a": 4.188, "b": 12.631, "c": 3.048}, "sites": [["Ru", "4i", 0, 0.3383, 0], ["Pd", "2a", 0, 0, 0], ["Al", "2c", 0.5, 0, 0.5], ["Al", "4j", 0, 0.1742, 0.5]], "relaxed_in": "r²SCAN", "starting_structure": "a guess, made by putting other elements into another crystal's structure, and relaxing or resizing it with learned potentials"}, "ground_state": {"method": "r²SCAN", "program": "dft", "energy_above_hull_meV_per_atom": 0, "magnetic_order": "none"}, "notes_on_the_results": {"notes": ["By Löwdin's projections, Ru's d orbitals hold 7.68 electrons, and dxy + dx²−y² − (dxz + dyz)/2 − dz² is +0.03, with z along the axis of Vzz. These counts move charge from anions to cations, so they compare only between sites with like neighbours, and to about 0.03 electron. A positive imbalance makes Vzz more positive, but uneven p orbitals, which aren't counted, often outweigh it.", "The remaining notes are on the crystal's structure and ground state.", "Learned potentials relaxed some other structures of this formula and put them higher, and DFT didn't calculate them, so one may still be lower."]}, "run_times": {"this_property": ["r²SCAN single point with electric field gradients (6 atoms, 5,100 k-points): 13 s on 16 vCPUs (AMD EPYC).", "r²SCAN single point with electric field gradients (6 atoms, 2,304 k-points): 17 s on 4 vCPUs (AMD EPYC).", "r²SCAN single point (6 atoms, 1,080 k-points): 10 s on 4 vCPUs (AMD EPYC).", "Together these used 5.3 vCPU-minutes."]}}